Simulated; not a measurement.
{"formula": "MgCu8Ga3", "space_group": "P3m1", "property": "optical response and colour of a metal", "method": {"name": "r²SCAN", "program": "dft", "known_error": "In our tests on 21 metals, its reflectance near 633 nm missed the measured one by 4 percentage points in the median, but by 19 to 28 in copper, TiN and AuAl₂, and in an earlier test by 38 in VN."}, "notes": ["The spectrum is that of independent particles, without local fields or spin–orbit coupling. The free electrons' damping isn't calculated, but taken as 0.1 eV. The transitions between bands are smeared by 0.1 eV, and their lifetimes, which would smooth peaks and dips, are left out.", "A reflectance is a flat surface's at normal incidence, and the colour is that of its mirror reflection in daylight. They and ε are means over polarisations. The film is free-standing and has that mean ε, and the sunlight is AM1.5G. The sphere is far smaller than the wavelength, and a value for a range is a mean over photon energy.", "r²SCAN puts the filled d bands of Cu too high, so any transitions from them begin too low, in a true metal by some tenths of an eV.", "The lowest plasmon is taken as the first energy at which ε₁ rises through zero with an ε₂ under 2, or under 5 if that zero is sharp. The strongest peak of energy loss can lie far higher. Over 8 eV ε₁ often grazes zero, so the plasmon can be many eV wide, and another zero could have counted. Its energy hasn't been tested against measurement."], "structure": {"cell": {"a": 4.898, "c": 7.62}, "sites": [["Mg", "1a", 0, 0, 0], ["Cu", "1b", "1/3", "2/3", 0.0655], ["Cu", "1b", "1/3", "2/3", 0.5654], ["Cu", "3d", 0.1626, 0.8374, 0.3177], ["Cu", "3d", 0.5039, 0.4961, 0.812], ["Ga", "1a", 0, 0, 0.6208], ["Ga", "1c", "2/3", "1/3", 0.1232], ["Ga", "1c", "2/3", "1/3", 0.5036]], "relaxed_in": "r²SCAN", "starting_structure": "a calculated one from the Alexandria database"}, "values": {"unscreened_plasma_energy_of_free_electrons_eV": 5.01, "least_unscreened_plasma_energy_over_polarisations_eV": 4.0, "polarisation_of_plasmon_and_onset": "across c", "lowest_plasmon_eV": 13.78, "interband_onset_eV": null, "reflectance_percent": {"450 nm": 65, "550 nm": 73, "633 nm": 77, "650 nm": 76}, "permittivity_at_633_nm": {"ε1": -22, "ε2": 23}, "interband_ε2": {"0.5 eV": 154, "0.75 eV": 87, "1 eV": 44, "1.25 eV": 39, "1.5 eV": 38, "2 eV": 21, "3 eV": 11, "5 eV": 6.3}, "plasmonic_quality_−ε1/ε2_at_633_nm": 0.96, "colour_CIELAB": {"L*": 89, "a*": 0, "b*": 6, "C*": 6}, "sunlight_absorbed_by_an_opaque_piece_percent": 26, "daylight_through_a_10_nm_film_percent": 20, "width_of_hyperbolic_range_eV": 0.0, "absorption_of_a_small_sphere_in_water_um2_per_um3": {"400 to 700 nm": 14, "700 to 1350 nm": 2.9}, "mean_interband_ε2_from_800_to_2500_nm": 65}, "ground_state": {"method": "r²SCAN", "program": "dft", "energy_above_hull_meV_per_atom": 118, "magnetic_order": "none"}, "notes_on_the_results": {"notes": ["The free electrons' plasma energy is 5.01 eV (5.4 across c and 4.0 along c). The plasmon is given for light polarised across c, where the crystal conducts best. With the transitions between bands, the lowest plasmon lies at 13.78 eV, where that polarisation's ε₁ rises through zero and ε₂, with the free electrons' part, is 0.98.", "For light polarised across c, the ε₂ of the transitions between bands is already over 1 at 0.3 eV, the lowest energy that is looked at, so no onset is given. A clear window, in which it stays under 1 just above the plasmon, is looked for only where the plasmon lies under 5 eV.", "At 633 nm, depending on the polarisation, it reflects 75% across c and 81% along c, a contrast of 6 points.", "The absorption of a small sphere of it in water has no strong, clear peak between 0.5 and 5 eV, but rises to 85 μm² per μm³ by 5 eV. The sphere's plasmon needs ε₁ near −3.5 and a small ε₂.", "From 0.3 eV, the lowest energy that is looked at, to 0.41 eV, ε₁ is negative for one polarisation and positive for another. But to count as hyperbolic it has to be larger in size than ε₂ in both, and no such range is 0.05 eV wide. Within that stretch it comes nearest at 0.30 eV, where ε is −280 + 305i across c and 33 + 356i along c."]}, "run_times": {"this_property": ["r²SCAN single point with independent-particle optics (12 atoms, 450 k-points, 152 bands, k·p interpolation between the k-points): 3.6 min on 4 vCPUs (Intel Xeon)."]}}